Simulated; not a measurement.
{"formula": "Ca3Mn2Si3O12", "space_group": "I4_1/a", "property": "band gap and magnetic moments under pressure", "method": {"name": "r²SCAN+U (U = 1.7 eV on Mn), from cells of slightly less and more volume with the shape and atoms relaxed, at 0 K", "program": "dft", "known_error": "In our tests of r²SCAN on nine mostly stiff crystals without moments, the gap's dE/d ln V was on average 1.0 eV from the measured one and its dE/dP 7 meV per GPa, though a soft crystal's error per GPa can be many times that, and those tests say nothing of a magnet's slopes."}, "notes": ["The remaining notes are on the crystal's structure and ground state.", "In our tests on oxides, the gap in r²SCAN with a U missed measured ones by 0.5 eV on average, and was about as often too wide as too narrow.", "r²SCAN+U can choose the wrong magnetic order, or give one to a crystal that really has none.", "With a U, an order of the d orbitals can distort a crystal far more than it really does."], "caution": "Some of these results are doubtful; see the notes after them.", "structure": {"origin_choice": 2, "cell": {"a": 12.058, "c": 12.099}, "sites": [["Ca", "8e", 0, 0.25, 0.3726], ["Ca", "16f", 0.1251, 0.0025, 0.7502], ["Mn", "8c", 0, 0, 0], ["Mn", "8d", 0, 0, 0.5], ["Si", "4a", 0, 0.25, 0.125], ["Si", "4b", 0, 0.25, 0.625], ["Si", "16f", 0.1251, 0.4959, 0.7588], ["O", "16f", 0.0377, 0.4478, 0.8534], ["O", "16f", 0.0411, 0.0469, 0.3337], ["O", "16f", 0.0447, 0.1528, 0.0407], ["O", "16f", 0.0501, 0.3434, 0.5386], ["O", "16f", 0.1472, 0.0424, 0.5418], ["O", "16f", 0.1658, 0.4638, 0.0583]], "relaxed_in": "r²SCAN+U (U = 1.7 eV on Mn)", "starting_structure": "a calculated one from the Materials Project"}, "values": {"gap_slope_with_pressure_meV_per_GPa": 5.6, "gap_slope_with_log_volume_eV": -0.83, "least_direct_gap_slope_with_log_volume_eV": -0.75, "log_moment_slope_with_log_volume": 0.2, "hydrostatic_bulk_modulus_GPa": 148}, "ground_state": {"method": "r²SCAN+U", "program": "dft", "energy_above_hull_meV_per_atom": 5, "band_gap_eV": 1.42, "magnetic_order": "antiferromagnetic"}, "notes_on_the_results": {"notes": ["With 2% less and more volume (steps of 0.02 in ln V), and the shape and atoms relaxed, in the same magnetic order, the pressure changes by +3.10 and −2.81 GPa, which is a bulk modulus of 148 GPa. Each 1% of volume changes a by 0.33% and c by 0.35%.", "The r²SCAN+U gap changes by +16 meV when squeezed and by −17 meV when stretched, so dE/d ln V is −0.83 eV and dE/dP is 5.6 meV per GPa.", "The least direct gap changes by +14 meV when squeezed and by −15 meV when stretched, so its dE/d ln V is −0.75 eV and its dE/dP is 5.1 meV per GPa.", "The integral of the spin density's size, which is 0.42 μB per atom, changes by −0.38% when squeezed and by +0.41% when stretched, so d ln m/d ln V is 0.20.", "A slope of under 1 eV in the volume is within the method's error, so even its sign is unsure.", "The remaining notes are on the crystal's structure and ground state.", "The crystal's relaxation began in space group Ia-3d with 80 atoms in the primitive cell, and didn't keep that symmetry."]}, "run_times": {"this_property": ["r²SCAN+U relaxation in a fixed cell, 5 runs (80 atoms, 45 k-points, spin-polarised): from 2.7 min (4 steps) to 5.5 min (6 steps) on 16 vCPUs (AMD EPYC), summing to 19 min.", "r²SCAN+U single point with band energies, 3 runs (80 atoms, 45 k-points, bands at 47 k-points, spin-polarised): 2.5 to 3.5 min each on 16 vCPUs, summing to 8.8 min.", "Together these used 7.3 vCPU-hours."]}}